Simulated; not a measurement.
{"formula": "AcPuZrO6", "space_group": "P-31c", "property": "band gap", "method": {"name": "HSE06, without phonons or spin–orbit coupling", "program": "dft", "known_error": "In our tests HSE06 gave no result for about one crystal in 500."}, "notes": ["The remaining notes are on the crystal's structure and ground state.", "A partly filled 5f shell has several states in r²SCAN, and a calculation can end in one that is up to 0.1 eV per atom above the lowest, with another gap and another ranking of the magnetic orders.", "r²SCAN puts the filled 5f levels of plutonium too high and the empty ones too low, so the real gap may be much wider than r²SCAN's, as it was by 1.5 to 2 eV in our tests of three dioxides.", "r²SCAN can choose the wrong magnetic order, or give one to a crystal that really has none."], "caution": "The crystal's structure or ground state is in some doubt; see the notes after the results.", "values": {"band_gap_eV": null}, "structure": {"cell": {"a": 5.683, "c": 10.386}, "sites": [["Ac", "2b", 0, 0, 0], ["Pu", "2c", "1/3", "2/3", 0.25], ["Zr", "2d", "2/3", "1/3", 0.25], ["O", "12i", 0.004, 0.3698, 0.6426]], "relaxed_in": "r²SCAN", "starting_structure": "a calculated one from the Alexandria database"}, "ground_state": {"method": "r²SCAN", "program": "dft", "energy_above_hull_meV_per_atom": 74, "band_gap_eV": 1.41, "band_gap_with_spin_orbit_eV": 1.35, "magnetic_order": "antiferromagnetic"}, "notes_on_the_results": {"notes": ["HSE06 gave no result. The electrons did not reach self-consistency.", "The remaining notes are on the crystal's structure and ground state.", "The ground state's moments on plutonium are the spins alone, without the orbital moments that spin–orbit coupling brings. The real moments on plutonium, and their order, may be quite different, or they may vanish."]}, "run_times": {"this_property": ["HSE06 single point with band energies, with its SCF unconverged, 4 runs (36 atoms, 9 k-points, bands at 3 k-points, spin-polarised): 3.5 to 10 min each on 32 vCPUs (Intel Xeon), summing to 28 min.", "PBEsol+U single point, with its SCF unconverged (36 atoms, 9 k-points, spin-polarised): 6.5 min on 4 vCPUs (Intel Xeon).", "PBEsol+U single point (36 atoms, 9 k-points, spin-polarised): 3.3 min on 16 vCPUs (Intel Xeon).", "PBEsol+U single point, 2 runs (36 atoms, 9 k-points, spin-polarised): 62 s to 3.8 min each on 4 vCPUs (Intel Xeon).", "PBEsol+U search for the lowest filling of the orbitals (36 atoms, 9 k-points, spin-polarised, light settings): 9.5 min on 16 vCPUs (Intel Xeon).", "Together these used 19 vCPU-hours."]}}